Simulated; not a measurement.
{"material": "Cmc2₁ Si₂N₂O(010) on Fm-3m Ni(111)", "what": "A dielectric film's permittivity, and the inverse capacitance of its ideal interface, calculated in r²SCAN+rVV10", "check_against_measurements": "The interface capacitance from this method failed its check against measurements, so it is only an ideal, abrupt interface's and shouldn't be taken for a real device's. On six measured capacitors it did worse than guessing, being about 60 m²/F too low for two of amorphous Al₂O₃, for which sapphire stood in, and from 7 too low to 9 too high for the others. The permittivities were far better than guessing, but also missed the bars that were set beforehand: the static one through a few crystals with soft modes, and the electronic one narrowly.", "cell": {"method": "Both lattices are from r²SCAN+rVV10 in VASP, and the electrode is strained to fit the film. This is the pair's smallest fit, whose faces needn't be those that would grow. The learned potential PET-MAD, with D3's dispersion, relaxed 32 placings and chose the endings and how the two lie. The potential has no spin, so it held the electrode rigid, with stand-ins for any Fe or Co. r²SCAN+rVV10 in our DFT code then relaxed the stack to 0.01 eV/Å, within any symmetry that it nearly had, and with the electrode's last 3 Å held where that potential left it. In DFT the electrode started as a ferromagnet. It wasn't searched for unstable modes, and nothing tests whether the two would react.", "film": {"bulk_lattice_lengths_A": [8.874, 5.489, 4.849], "atoms": 80, "thickness_between_outer_atoms_A": 20.6, "plane_at_the_interface_before_relaxing": "1 O and 2 Si and 2 N"}, "electrode": {"bulk_lattice_lengths_A": [3.469, 3.469, 3.469], "atoms": 40, "thickness_between_outer_atoms_A": 8.1, "plane_at_the_interface_before_relaxing": "8 Ni", "strain_in_the_plane": "+4.4% and −1.2%"}, "shortest_distance_across": "1.97 Å, from the electrode's Ni to the film's N"}, "definitions": "The permittivity is along the film's normal. For a film of thickness t, 1/C per area is t/(ε ε₀) plus this one interface's inverse capacitance, and a capacitor's other interface adds its own. t counts from where the film would begin if all its atoms had the density of its middle, and each Å by which that plane is moved into the film adds 11.29/ε m²/F. A negative value only means that the film acts thinner than t. The added oxide thickness is the same quantity in Å of SiO₂. The electrode's imperfect screening is included. A small part of that, the Fermi level's rise within its bands, was worked out from its levels outside the program. Here t counts from 0.73 Å above the electrode's highest atom. Our DFT code's own output counts t from the input's dielectric_boundary, midway between the two sides, and lacks that small part, so it prints another value.", "with_relaxed_ions": {"method": "r²SCAN+rVV10, on 6×3 k-points with 0.15 eV of Gaussian smearing. A charged sheet over the film draws in 3×10¹² electrons per cm², and the values come from a straight line through the potential's change in the film. The ions relax in its field, at 0 K, with the film free along its normal and in shear but clamped in its plane. Constant forces cancel those that the first relaxation left.", "program": "Our DFT code (PAW, 500 eV)", "known_error": "The permittivity was a median of 4% from measurements at room temperature, on 39 crystals, but four of the five measured above 30 came out 18 to 110% too high. The inverse capacitance failed its check, and in trials on about 40 stacks a thicker film, a tighter relaxation or an electrode's finer k-mesh moved it by up to 0.8 m²/F, but for one that then fell into another structure.", "moment_of_the_cell_bohr_magnetons": 30.4, "errors_from_the_lines_bend_and_any_leak_alone": {"permittivity": 0.02, "inverse_capacitance_m2_per_F": 0.05}, "static_permittivity": 6.14, "inverse_interface_capacitance_m2_per_F": -1.7, "added_oxide_thickness_A": -0.6}, "with_frozen_ions": {"method": "r²SCAN+rVV10, on 6×3 k-points with 0.15 eV of Gaussian smearing. A charged sheet over the film draws in 3×10¹² electrons per cm², and the values come from a straight line through the potential's change in the film. The ions are frozen.", "program": "Our DFT code (PAW, 500 eV)", "known_error": "The permittivity was 5% too high on average, against 36 measured crystals. This inverse capacitance wasn't compared with measurements. A k-mesh twice as fine moved it by up to 0.3 m²/F on ten electrodes. VASP repeated it within 0.5 on five of the six stacks that had a value in both codes.", "moment_of_the_cell_bohr_magnetons": 30.4, "errors_from_the_lines_bend_and_any_leak_alone": {"permittivity": 0.008, "inverse_capacitance_m2_per_F": 0.09}, "electronic_permittivity": 3.27, "inverse_interface_capacitance_m2_per_F": -2.5, "added_oxide_thickness_A": -0.9}, "bulk_crystal": {"method": "The dielectric response of the film's bulk crystal in r²SCAN+rVV10, along the film's normal, at 0 K and in a fixed cell", "program": "our DFT code", "known_error": "Against measurements, the electronic value was 5% too high on average (41 crystals). The static one was a median of 5% off (43), but up to 60% too high where a mode is soft, and over three times too high in rutile.", "pressure_at_this_lattice_GPa": -0.4, "static_permittivity": 6.12, "electronic_permittivity": 3.27}, "structure": {"about": "As relaxed above. The first 80 atoms are the film's.", "cell_in_the_plane_A": [[4.849, 0.0], [0.0, 8.874]], "symbols": "N N Si Si O O Si Si N N N N Si Si O O Si Si N N N N Si Si O O Si Si N N N N Si Si O O Si Si N N N N Si Si O O Si Si N N N N Si Si O O Si Si N N N N Si Si O O Si Si N N N N Si Si O O Si Si N N Ni Ni Ni Ni Ni Ni Ni Ni Ni Ni Ni Ni Ni Ni Ni Ni Ni Ni Ni Ni Ni Ni Ni Ni Ni Ni Ni Ni Ni Ni Ni Ni Ni Ni Ni Ni Ni Ni Ni Ni", "positions_A": "3.21 1.78 36.09; 3.21 6.86 36.10; 4.70 1.34 35.72; 4.70 7.30 35.72; 0.45 8.76 36.09; 2.56 4.32 35.18; 2.49 2.72 34.90; 2.49 5.92 34.91; 0.82 2.26 34.68; 0.82 6.38 34.69; 3.22 6.22 33.33; 3.22 2.43 33.32; 4.90 5.89 33.19; 4.90 2.75 33.19; 0.37 4.32 32.94; 2.73 8.76 32.47; 2.48 7.19 32.11; 2.48 1.46 32.10; 0.80 6.82 31.95; 0.80 1.82 31.95; 3.23 1.80 30.58; 3.23 6.84 30.59; 4.90 1.45 30.43; 4.90 7.19 30.44; 0.33 -0.12 30.10; 2.74 4.32 29.72; 2.48 2.76 29.36; 2.48 5.89 29.37; 0.80 2.40 29.21; 0.80 6.24 29.22; 3.23 6.24 27.85; 3.23 2.41 27.84; 4.90 5.89 27.70; 4.90 2.76 27.69; 0.32 4.32 27.34; 2.74 -0.11 26.98; 2.48 7.20 26.63; 2.48 1.45 26.62; 0.80 6.84 26.48; 0.80 1.81 26.46; 3.23 1.80 25.10; 3.23 6.84 25.11; 4.90 1.45 24.95; 4.90 7.19 24.96; 0.32 -0.12 24.60; 2.74 4.32 24.24; 2.48 2.76 23.87; 2.48 5.88 23.89; 0.80 2.40 23.72; 0.80 6.24 23.74; 3.23 6.25 22.38; 3.23 2.41 22.36; 4.90 5.89 22.23; 4.90 2.76 22.21; 0.32 4.33 21.86; 2.74 -0.11 21.50; 2.48 7.20 21.16; 2.48 1.45 21.13; 0.80 6.85 21.01; 0.80 1.81 20.98; 3.23 1.80 19.62; 3.23 6.84 19.65; 4.90 1.45 19.46; 4.90 7.19 19.49; 0.32 8.75 19.13; 2.75 4.31 18.78; 2.48 2.76 18.40; 2.48 5.87 18.43; 0.80 2.41 18.23; 0.80 6.22 18.28; 3.24 6.23 16.91; 3.23 2.44 16.87; 0.07 5.90 16.74; 0.06 2.75 16.71; 0.36 4.33 16.32; 2.45 -0.08 16.71; 2.47 7.39 15.86; 2.44 1.30 15.80; 0.80 6.86 15.53; 0.79 1.84 15.45; 1.81 1.14 6.00; 1.81 2.62 7.97; 3.02 1.84 9.95; 1.80 1.04 11.91; 1.81 2.53 13.87; 0.59 7.80 6.00; 0.59 0.40 7.97; 1.80 8.48 9.94; 0.58 7.77 11.95; 0.58 0.33 13.97; 4.23 1.14 6.00; 4.23 2.62 7.97; 0.59 1.84 9.93; 4.23 1.04 11.91; 4.21 2.47 13.91; 3.02 7.80 6.00; 3.02 0.40 7.97; 4.23 8.48 9.95; 3.02 7.67 11.95; 3.01 0.26 13.88; 1.81 5.58 6.00; 1.81 7.06 7.97; 3.02 6.26 9.94; 1.80 5.45 11.91; 1.78 6.86 13.82; 0.59 3.36 6.00; 0.59 4.84 7.97; 1.80 4.05 9.94; 0.59 3.28 11.92; 0.57 4.68 13.96; 4.23 5.58 6.00; 4.23 7.06 7.97; 0.59 6.26 9.97; 4.24 5.52 11.98; 4.22 7.04 14.10; 3.02 3.36 6.00; 3.02 4.84 7.97; 4.23 4.07 9.95; 3.03 3.23 11.95; 3.02 4.69 13.88"}, "run_times": ["structure search with the learned potential PET-MAD and D3 (120 atoms): 403 s on 16 vCPUs (AMD EPYC).", "r²SCAN+rVV10 relaxation of the stack in our DFT code (120 atoms): 820 s on 32 vCPUs (AMD EPYC).", "r²SCAN+rVV10 gating of the stack with frozen ions in our DFT code (120 atoms): 958 s on 32 vCPUs (AMD EPYC).", "r²SCAN+rVV10 gating of the stack with relaxed ions in our DFT code (120 atoms): 2,903 s on 60 vCPUs (Intel Xeon).", "r²SCAN+rVV10 dielectric response of the bulk crystal in our DFT code (10 atoms): 39 s on 16 vCPUs (AMD EPYC)."]}